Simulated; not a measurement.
{"formula": "MnZrO3", "space_group": "R-3", "property": "refractive index and optical absorption", "method": {"name": "r²SCAN+U by independent particles, moved to HSE06's gap, without excitons, local fields, phonons or spin–orbit coupling", "program": "dft", "known_error": "We have no test on magnets, and in our tests on 54 other crystals with direct gaps over 1.2 eV, it missed the refractive index measured below the gap by 3% on average."}, "notes": ["In a magnet one shift for all transitions is crude, and those within an ion's own shell, which colour many such crystals, are missing.", "The onsets share the error of HSE06's gap. We have no test on such salts of divalent manganese, and in our tests on ten ionic halides without moments, to which it gave 4 to 6 eV, HSE06 was 1.1 to 2.6 eV narrower than the measured band gap.", "Coordinates of k are in the reciprocal axes of the conventional cell.", "The remaining notes are on the crystal's structure and ground state.", "In our tests on oxides of divalent Mn or Ni, the gap in r²SCAN with a U was mostly too narrow, by up to 1.8 eV.", "r²SCAN+U can choose the wrong magnetic order, or give one to a crystal that really has none."], "caution": "The crystal's structure or ground state is in some doubt; see the notes after the results.", "values": {"refractive_index_at_long_wavelengths": 2.05, "electronic_permittivity": 4.19, "refractive_index_at_589_nm": 2.09, "refractive_index_at_589_nm_by_polarisation": {"across c": 2.12, "along c": 2.03}, "birefringence_at_long_wavelengths": 0.088, "birefringence_at_589_nm": 0.094, "abbe_number": 32, "onset_of_direct_absorption_at_1_per_μm_eV": 4.68, "onset_above_band_gap_eV": 0.08, "onset_of_direct_absorption_at_10_per_μm_eV": 4.77, "direct_absorption_at_589_nm_per_μm": 0, "efficiency_of_an_ideal_solar_cell_0.5_μm_thick_by_direct_absorption_percent": 0.0}, "structure": {"cell": {"a": 5.44, "c": 14.436}, "sites": [["Mn", "6c", 0, 0, 0.14], ["Zr", "6c", 0, 0, 0.3551], ["O", "18f", 0.0142, 0.3064, 0.2534]], "relaxed_in": "r²SCAN+U (U = 1.7 eV on Mn)", "starting_structure": "a calculated one from the Materials Project"}, "ground_state": {"method": "r²SCAN+U", "program": "dft", "energy_above_hull_meV_per_atom": 40, "magnetic_order": "antiferromagnetic"}, "notes_on_the_results": {"notes": ["Every transition is moved up by 0.98 eV, which makes the least direct gap 4.68 eV, as in HSE06. The band gap in HSE06 is 4.60 eV, and without phonons nothing is absorbed between the two.", "The transition across r²SCAN+U's least direct gap, at a point near k = (0.17, 0.33, 0.33), is weak: its Kane energy 2|p|²/m is 0.06 eV, as a mean over polarisations (0.09 across c and 0.00 along c). The first transition at that point whose mean Kane energy is 1 eV or more lies 2.95 eV higher. But absorption is strong just above that gap, so the transition across the least direct gap doesn't describe the edge.", "The polarisations' onsets lie close together: their spread, from where one reaches 1 per μm to where all do, is 0.02 eV.", "Up to 12 eV, the mean ε₂, smoothed by 0.1 eV, has peaks of 1.9 at 5.0 eV, 2.1 at 5.5 eV, 5.4 at 9.6 eV and 5.4 at 10.8 eV.", "The remaining notes are on the crystal's structure and ground state.", "Another structure of this formula, one from the Materials Project in space group R3c, lies 12 meV per atom below the crystal."]}, "run_times": {"this_property": ["HSE06 single point with band energies (10 atoms, 50 k-points, bands at 5 k-points, spin-polarised): 27 s on 16 vCPUs (AMD EPYC).", "r²SCAN+U single point with independent-particle optics (10 atoms, 7×7×7 k-mesh, 94 bands, k·p interpolation between the k-points, spin-polarised): 37 s on 16 vCPUs (AMD EPYC).", "r²SCAN+U single point with independent-particle optics (10 atoms, 7×7×7 k-mesh, 1 k-point for the optics, 38 empty bands, spin-polarised): 26 s on 16 vCPUs (AMD EPYC).", "Together these used 24 vCPU-minutes."]}}